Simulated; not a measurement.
{"formula": "TiOs", "space_group": "Pm-3m", "property": "relaxed structure and ground state", "method": {"name": "r²SCAN", "program": "VASP 6.6.1", "in_general": "The crystal is relaxed with density functional theory in VASP, a plane-wave PAW code, using r²SCAN, a meta-GGA functional, with spin. DFT starts from a learned potential's guess (PET-MAD or PET-OMat) where that lies near the starting structure, and from the starting structure too where the guess goes far. A few collinear magnetic orders are tried wherever a moment survives, and the relaxation keeps the starting symmetry unless such an order lowers it. All this is at 0 K, for perfectly ordered crystals, without zero-point energy, spin–orbit coupling, a Hubbard U or long-range dispersion forces. VASP gives the energies, forces and stresses, and our own optimiser moves the atoms and the cell, with the stress corrected for the finite cutoff."}, "values": {"volume_Å3_per_atom": 14.62, "density_g_per_cm3": 13.53, "formation_energy_eV_per_atom": -0.812, "cohesive_energy_eV_per_atom": 7.17, "band_gap_eV": 0.0, "magnetic_order": "none"}, "structure": {"cell": {"a": 3.08}, "sites": [["Ti", "1a", 0, 0, 0], ["Os", "1b", 0.5, 0.5, 0.5]], "relaxed_in": "r²SCAN", "starting_structure": "a measured one from the Crystallography Open Database", "before_relaxation": {"space_group": "Pm-3m", "cell": {"a": 3.08}, "sites": [["Ti", "1a", 0, 0, 0], ["Os", "1b", 0.5, 0.5, 0.5]]}}, "measured": ["Measured at an unlisted temperature: a = 3.080 Å (Russian Metallurgy, page 147, 1971; COD 1537945). The relaxed volume is the same."], "notes_on_the_results": {"notes": ["Relaxed TiOs: space group Pm-3m, 2 atoms in the primitive cell, 14.62 Å³ per atom, 13.53 g/cm³", "Neighbours: Ti has 8 Os at 2.67 Å and 6 Ti at 3.08 Å. Os has 8 Ti at 2.67 Å and 6 Os at 3.08 Å.", "Formation energy: −0.812 eV per atom, from ω-Ti (space group P6/mmm, lower in r²SCAN than its usual form) and hcp Os (space group P6_3/mmc).", "Cohesive energy: 7.17 eV per atom, from free atoms. The elements' own are Ti 4.67, Os 8.04. These all leave out spin–orbit coupling, which usually lowers a free atom's energy more than a bound one's, and so would probably lower the crystal's cohesive energy.", "Magnetism: no moments. No lower state came from starting with parallel spins.", "Band gap (r²SCAN): none, so it is a metal. Its electrons could fill whole bands, but these overlap the next by at least 1.29 eV. The density of states at the Fermi level, averaged over about 0.1 eV, is 0.17 per eV per atom."]}, "run_times": {"this_calculation": ["VASP, r²SCAN single point, 3 runs (2 atoms, light settings): from 24 s (256 k-points, spin-polarised) to 41 s (1,372 k-points, spin-polarised) on 4 vCPUs, summing to 98 s.", "The learned potential PET-OMat, finite-difference Hessian to precondition DFT's relaxation, 2 runs (2 atoms): 8 to 10 s each on 4 vCPUs (AMD EPYC).", "VASP, r²SCAN relaxation, 2 runs (2 atoms, 2 steps): 71 s (1,458 k-points) and 76 s (3,456 k-points) on 4 vCPUs.", "VASP, r²SCAN single point with band energies (2 atoms, 1,458 k-points, bands at 140 k-points): 62 s on 4 vCPUs (AMD EPYC).", "Together these used 22 vCPU-minutes."]}}